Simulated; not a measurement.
{"material": "amorphous Zn₅₇Si₂₂Sn₂₁ oxide", "family": "amorphous oxide semiconductors", "design": {"base": "Zn", "second": "Sn", "second_percent": 21, "third": "Si", "third_percent": 22, "fourth": null, "fourth_percent": 0}, "nominal_atomic_percent": {"O": 58.85, "Si": 9.05, "Sn": 8.64, "Zn": 23.46}, "method": "One cell of this glass, which learned potentials quenched from the melt and DFT then relaxed. One cell's values scatter about the glass's. Springs kept the hot anions from pairing. So fast a quench leaves more disorder than a real glass has, and the composition may really crystallise or unmix. VASP then calculated the cells in r²SCAN+rVV10 at one k-point, without spin. A cell counts as relaxed if no force is over 0.15 eV/Å. A learned potential proposes how the ions follow a strain or a field, and directions in which it slides are pinned. That can leave one cell's modulus a fifth too high. The moduli are Voigt's averages, an upper bound. Neighbours are counted within 1.32 times the cation's usual distance to its three nearest anions, and their means are over the cations. The mean bond length averages each kind of bond's median. The formation energy is from the elements' crystals and molecules, whose runs had their own cutoff and k-meshes, with no correction. The electrons' responses are plain r²SCAN's. ε∞ is from our DFT code, by perturbation theory on a 3×3×3 mesh, with the cells as VASP had relaxed them. The ions' part of κ is VASP's, with Born charges from a finite field at one k-point. The spectrum is VASP's, of independent electrons on a 3×3×3 mesh, with the empty bands raised by HSE06's shift. Tauc's line is fitted where α is 30,000 to 200,000 per cm, and no gap is given where it ends well below the cells' lowest transitions. The index is at 633 nm, from our DFT code's ε∞, with that spectrum's dispersion.", "check_against_measurements": {"summary": "Against measurements on dense films and bulk glasses of oxides and oxynitrides, this method's mean error, and its root-mean-square error in a change, were: density 1% low and 5% (45 cases); Young's modulus 18% low and 21% (29 cases); index 1% high and 3% (34 cases); dielectric constant κ 3% low and 37% (76 cases); Tauc gap 13% low and 23% (31 cases, and 1 with no value). Over amorphous materials of all sorts, they were 1% high and 2% for 50 bond lengths, and 1% high and 13% for 53 coordination numbers. No formation energy or thermal conductivity was compared. Those cases had ε∞ from VASP's finite field at one k-point, so the index and κ with our DFT code's ε∞ haven't been compared with measurements.", "properties": {"density": {"bar": "met", "least_change_taken_as_resolved": "12%"}, "Young's modulus": {"bar": "missed, with an error in a change of 21% (23% among films), against a bar of 11% and 64% for predicting no change", "least_change_taken_as_resolved": "26%"}, "refractive index": {"bar": "missed, with an error in a change of 4.1% among films, against a bar of 3.5% and 19% for predicting no change", "least_change_taken_as_resolved": "7%"}, "dielectric constant κ": {"bar": "missed, with an error in a change of 37% (45% among films), against a bar of 15% and 90% for predicting no change", "least_change_taken_as_resolved": "57%"}, "mean bond length": {"bar": "missed, with an error in a change of 2.7% among films, against a bar of 2% and 22% for predicting no change", "least_change_taken_as_resolved": "4%"}, "mean coordination number": {"bar": "missed, with an error in a change of 13% (15% among films), against a bar of 10% and 69% for predicting no change", "least_change_taken_as_resolved": "17%"}}}, "atoms_in_the_cell": {"O": 59, "Si": 9, "Sn": 9, "Zn": 23}, "density_g_per_cm3": 5.123, "youngs_modulus_gpa": 92.19, "mean_coordination": 4.488, "mean_bond_length_angstrom": 1.936, "formation_energy_ev_per_atom": -2.004, "static_dielectric_constant": 11.866, "refractive_index": 1.924, "bulk_modulus_gpa": 87.327, "shear_modulus_gpa": 34.814, "electronic_dielectric_constant": 3.581, "hse06_gap_between_levels_at_gamma_ev": 3.101, "failures": [], "structure_from_the_learned_potential": {"cubic_cell_side_angstrom": 10.743, "positions_angstrom": {"O": [[9.458, 2.31, 9.261], [8.232, 2.299, 3.031], [7.591, 4.727, 1.945], [9.931, 8.408, 5.78], [9.112, 7.1, 3.26], [9.905, 10.329, 0.035], [3.526, 1.406, 7.43], [10.509, 5.39, 6.348], [4.508, 1.735, 10.626], [0.645, 0.078, 8.564], [2.699, 5.399, 6.224], [8.276, 10.694, 4.45], [6.435, 2.091, 5.124], [1.722, 3.768, 10.716], [4.748, 4.251, 1.256], [2.596, 0.022, 4.756], [5.919, 5.022, 4.661], [3.662, 4.231, 8.719], [3.043, 0.232, 1.873], [0.932, 3.088, 8.076], [2.072, 2.663, 5.394], [6.317, 1.236, 8.212], [0.475, 0.573, 6.062], [6.943, 7.253, 10.54], [3.622, 8.578, 2.849], [0.563, 1.454, 3.594], [4.758, 3.576, 6.332], [4.773, 7.116, 8.157], [3.383, 5.356, 3.231], [8.368, 4.754, 4.937], [7.45, 10.242, 9.637], [5.504, 10.279, 2.967], [1.533, 9.116, 10.441], [1.133, 1.028, 0.32], [8.779, 0.34, 7.466], [6.077, 6.871, 2.575], [6.439, 4.759, 9.878], [4.761, 9.347, 0.559], [2.047, 8.699, 6.544], [10.249, 7.966, 8.444], [9.761, 7.806, 0.683], [2.534, 3.037, 2.248], [4.038, 6.645, 0.326], [4.701, 3.035, 3.595], [7.185, 7.821, 4.845], [7.588, 6.55, 7.52], [9.907, 3.427, 1.249], [3.859, 9.731, 8.622], [4.629, 7.69, 5.464], [10.455, 9.559, 2.574], [7.99, 9.556, 1.745], [1.418, 7.289, 3.764], [9.93, 5.505, 9.687], [2.237, 6.889, 9.127], [6.573, 9.629, 7.111], [9.722, 2.781, 5.87], [1.28, 6.427, 0.97], [7.53, 2.428, 0.555], [0.095, 4.471, 3.994]], "Si": [[0.716, 10.518, 10.15], [4.199, 9.911, 2.039], [8.322, 3.236, 1.724], [7.331, 10.695, 8.068], [1.523, 1.216, 4.95], [3.815, 3.931, 2.579], [5.56, 3.446, 4.904], [9.855, 4.324, 5.309], [9.487, 9.288, 1.257]], "Sn": [[5.936, 5.885, 0.832], [3.671, 8.249, 9.86], [10.693, 3.675, 9.99], [7.491, 5.961, 3.691], [0.395, 7.241, 10.043], [2.778, 3.402, 7.127], [10.314, 1.643, 7.526], [6.197, 7.756, 6.759], [8.925, 8.889, 4.195]], "Zn": [[4.139, 5.882, 4.937], [0.03, 6.85, 2.383], [2.262, 8.837, 4.545], [2.819, 10.393, 7.024], [1.186, 0.145, 2.228], [0.201, 9.312, 7.162], [9.47, 6.901, 6.971], [2.855, 7.084, 7.222], [2.829, 5.213, 10.221], [8.059, 6.152, 9.413], [5.497, 8.392, 3.774], [8.432, 1.019, 10.347], [9.409, 1.488, 4.385], [5.234, 5.234, 8.45], [6.752, 9.085, 0.322], [2.784, 6.915, 2.175], [2.783, 2.05, 0.538], [5.327, 1.6, 6.648], [1.224, 5.857, 5.007], [0.688, 3.312, 2.585], [4.545, 0.69, 9.127], [6.792, 0.873, 3.543], [5.813, 3.02, 10.549]]}}, "structure_relaxed_by_dft": {"cubic_cell_side_angstrom": 10.69, "positions_angstrom": {"O": [[9.387, 2.274, 9.209], [8.177, 2.298, 3.023], [7.537, 4.712, 1.916], [9.898, 8.368, 5.733], [9.07, 7.071, 3.244], [9.863, 10.254, 0.029], [3.555, 1.404, 7.387], [10.425, 5.368, 6.319], [4.501, 1.665, 10.61], [0.66, 0.083, 8.51], [2.685, 5.344, 6.197], [8.219, 10.661, 4.429], [6.465, 2.16, 5.168], [1.686, 3.741, 0.069], [4.742, 4.197, 1.264], [2.634, 0.034, 4.757], [5.891, 5.131, 4.735], [3.613, 4.166, 8.752], [2.991, 0.252, 1.852], [0.924, 3.06, 8.058], [2.086, 2.67, 5.386], [6.331, 1.231, 8.242], [0.48, 0.573, 6.012], [6.914, 7.187, 10.456], [3.599, 8.564, 2.817], [0.575, 1.462, 3.573], [4.854, 3.674, 6.468], [4.734, 7.002, 8.076], [3.378, 5.369, 3.191], [8.298, 4.682, 4.851], [7.439, 10.124, 9.594], [5.47, 10.287, 2.934], [1.556, 9.071, 10.391], [1.101, 1.053, 0.303], [8.75, 0.287, 7.411], [6.032, 6.854, 2.525], [6.387, 4.704, 9.76], [4.717, 9.315, 0.533], [2.031, 8.642, 6.505], [10.175, 7.952, 8.407], [9.711, 7.741, 0.685], [2.564, 2.99, 2.31], [4.008, 6.615, 0.332], [4.715, 3.119, 3.699], [7.142, 7.807, 4.812], [7.529, 6.498, 7.435], [9.845, 3.403, 1.238], [3.878, 9.636, 8.528], [4.562, 7.742, 5.402], [10.388, 9.515, 2.57], [7.933, 9.491, 1.747], [1.418, 7.253, 3.744], [9.866, 5.442, 9.61], [2.196, 6.832, 9.075], [6.502, 9.592, 7.068], [9.663, 2.767, 5.859], [1.272, 6.373, 0.951], [7.47, 2.397, 0.549], [0.097, 4.45, 3.966]], "Si": [[0.722, 10.465, 10.093], [4.168, 9.9, 2.007], [8.261, 3.222, 1.706], [7.308, 10.61, 8.04], [1.543, 1.226, 4.919], [3.825, 3.922, 2.606], [5.605, 3.537, 4.989], [9.788, 4.299, 5.272], [9.429, 9.222, 1.249]], "Sn": [[5.898, 5.832, 0.789], [3.602, 8.201, 9.808], [10.642, 3.619, 9.943], [7.445, 5.967, 3.653], [0.359, 7.164, 9.975], [2.763, 3.38, 7.134], [10.256, 1.618, 7.486], [6.122, 7.713, 6.712], [8.879, 8.866, 4.168]], "Zn": [[4.073, 5.933, 4.892], [0.036, 6.789, 2.378], [2.304, 8.785, 4.52], [2.879, 10.324, 6.922], [1.14, 0.154, 2.207], [0.211, 9.28, 7.111], [9.402, 6.892, 6.934], [2.827, 7.032, 7.19], [2.808, 5.173, 10.223], [7.978, 6.041, 9.309], [5.485, 8.393, 3.724], [8.373, 0.987, 10.314], [9.372, 1.49, 4.36], [5.217, 5.063, 8.219], [6.697, 8.998, 0.324], [2.772, 6.91, 2.135], [2.785, 2.036, 0.568], [5.37, 1.625, 6.67], [1.205, 5.836, 4.994], [0.705, 3.329, 2.528], [4.515, 0.637, 9.101], [6.743, 0.926, 3.544], [5.774, 2.978, 10.431]]}}, "run_times": ["r²SCAN response to a field in our DFT code, 4 runs (97 to 102 atoms): 23 to 32 s each on one H100."]}